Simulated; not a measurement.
{"formula": "ThZnGe2", "space_group": "I4/mmm", "property": "orbital make-up of the electronic states", "method": {"name": "r²SCAN, with Löwdin's projections of the states", "program": "our DFT code", "known_error": "In our tests on 61 crystals, our DFT code and VASP agreed within 0.05 eV on a centre and 1 point on a share nine times in ten, but another choice of orbitals often changes a share by 10 to 60% of itself, and typically moves a centre by 0.1 eV, or by 0.3 for an early metal's d and 0.7 for a metal's p."}, "notes": ["Our DFT code projects the states on free atoms' orbitals, made orthogonal by Löwdin's method, and our own script averages over energy, so counts and shares are approximate.", "A shell's centre is the mean energy of the middle 80% of its filled states, over all its element's atoms, and its marks are the means around their 10% and 90% points. Its count includes its share of the bonds, so a formally empty shell has one too.", "In our tests against measurement (in arXiv:1505.05245 and arXiv:2007.11150), r²SCAN put the d states of Zn and Cd 1.6 to 3.2 eV too high.", "Energies are from the Fermi level, and states are counted down to −12 eV, or −17 for Th 6d, Zn 3d, Ge 4s and Ge 4p. A shell may have gaps between its marks, so its centre is a mean and needn't be a level. Weight in a distant band can pull a mark far out, and the centre too.", "Densities of states are of both spins, and are converged to about 5%, except beside narrow peaks and in dips. Those at the Fermi level are averaged over about 0.1 eV, so beside a steep edge they take in its tail.", "The rest of the states lies in shells that aren't named, such as most elements' outer s, or in no orbital, as between the atoms. Most metals' empty p shells aren't projected on, so their neighbours' counts and shares take in part of that weight.", "The d shell of Th is wide enough to take in part of the neighbours' states, so its weight in the filled states and at the Fermi level can be too high.", "The f shell of Th is empty in the free atom, so its count is mixed in from other states, and its weight in the filled states and at the Fermi level depends much on the projection.", "These states are calculated without spin–orbit coupling, which would split Th 5f and Th 6d."], "structure": {"cell": {"a": 4.052, "c": 20.54}, "sites": [["Th", "4e", 0, 0, 0.1129], ["Zn", "4d", 0, 0.5, 0.25], ["Ge", "4c", 0, 0.5, 0], ["Ge", "4e", 0, 0, 0.3294]], "relaxed_in": "r²SCAN", "starting_structure": "a calculated one from the Alexandria database"}, "values": {"filled_shells": {"Th 6d": {"electrons_per_atom": 2.8, "centre_eV": -3.0, "lower_mark_eV": -8.5, "upper_mark_eV": -0.9}, "Th 5f": {"electrons_per_atom": 0.6, "centre_eV": -1.56, "lower_mark_eV": -5.3, "upper_mark_eV": -0.3}, "Zn 3d": {"electrons_per_atom": 9.9, "centre_eV": -7.86, "lower_mark_eV": -8.3, "upper_mark_eV": -7.5}, "Ge 4s": {"electrons_per_atom": 1.4, "centre_eV": -8.37, "lower_mark_eV": -10.2, "upper_mark_eV": -4.3}, "Ge 4p": {"electrons_per_atom": 3.0, "centre_eV": -2.58, "lower_mark_eV": -6.2, "upper_mark_eV": -0.8}}, "states_at_the_fermi_level_per_eV_per_atom": 0.12, "mean_states_per_eV_per_atom_in_ranges_from_the_fermi_level": {"−1.5 to 0 eV": 0.52, "−0.3 to 0 eV": 0.2, "0 to 0.3 eV": 0.11, "0 to 1.5 eV": 0.42}, "shares_at_the_fermi_level_percent": {"Ge 4p": 44, "Th 6d": 23, "Th 5f": 20, "Ge 4s": 4, "Zn 3d": 1, "the rest": 7}, "states_at_the_fermi_level_per_eV_per_atom_of_its_element": {"Th 6d": 0.12, "Th 5f": 0.1, "Zn 3d": 0.005, "Ge 4s": 0.011, "Ge 4p": 0.11}}, "ground_state": {"method": "r²SCAN", "program": "our DFT code", "energy_above_hull_meV_per_atom": 0, "magnetic_order": "none"}, "notes_on_the_results": {"notes": ["Within 1.5 eV of the Fermi level the density of states, per eV and atom and averaged over about 0.1 eV, is highest (0.87) at −1.35 eV. Within 1.5 eV of the Fermi level it is lowest (0.079) at +0.05 eV."]}, "run_times": {"this_property": ["Our DFT code, r²SCAN single point with density of states (8 atoms, 9×9×9 k-mesh, 17×17×17 k-mesh for the density of states): 22 s on 16 vCPUs (Intel Xeon)."]}}